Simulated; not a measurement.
{"material": "Au(001) on CoSi₂(110) (fluorite structure)", "family": "metal films on silicides and a germanide", "design": {"metal": "Au(001)", "substrate": "CoSi2(110)"}, "interface": "Au(001) on CoSi₂(110) (fluorite structure)", "metal_structure": "fcc", "model": "A clean film on a clean face, at 0 K. It is strained to a common cell with at least six of its atoms to a layer, and never to a smaller one or a multiple of that, even where the two lattices match, so it usually meets the face at many different sites. The work of adhesion is the work to part them, or twice the metal's surface energy if that is less. The contact angle follows from it by the Young–Dupré equation.", "method": "r²SCAN+rVV10 with PAW at 450 eV, in the DFT code. The learned potential PET-MAD searched for the face's reconstruction and the film's placing, and DFT relaxed the lowest that it found, with the ceramic's lower half held and the film's outer layers rigid. There is no dipole correction. Each material's crystal and surface energy, and an insulator's band edges, were calculated once beforehand, and aren't among this design's timed runs.", "check_against_measurements": {"summary": "No measurement of wetting was found for these crystals, so the values are unchecked. On insulating oxides and halides, the same method's changes were 0.73 J/m² off, against 0.84 for predicting none.", "properties": {}}, "work_of_adhesion_J_per_m2": 2.79, "work_to_part_J_per_m2": 2.79, "work_to_part_before_sides_relax_J_per_m2": 2.95, "work_to_part_by_PET_MAD_J_per_m2": 2.07, "given_back_as_sides_relax_J_per_m2": {"film": 0.13, "ceramic": 0.04}, "contact_angle_degrees": 0, "metal_surface_energy_J_per_m2": 1.39, "ceramic_surface_energy_mean_of_both_faces_J_per_m2": 2.19, "first_layer_above_highest_ceramic_atom_angstrom": 2.01, "first_layer_to_nearest_ceramic_atom": {"Au–Si": {"least_angstrom": 2.39, "mean_angstrom": 2.57, "film_atoms": 12, "film_atoms_near_the_least": 10, "near_means_within_angstrom": 0.35}, "Au–Co": {"least_angstrom": 2.51, "mean_angstrom": 2.86, "film_atoms": 12, "film_atoms_near_the_least": 7, "near_means_within_angstrom": 0.35}}, "in_the_top_angstrom_of_a_cell_of_the_bare_face": "1 Co and 2 Si", "area_angstrom2": 99.6, "film_principal_strains": [0.0234, -0.0351], "angle_as_laid_between_film_shortest_in_plane_bond_and_face_shortest_repeat_degrees": 27.9, "k_mesh": [4, 2, 1], "crystals": ["CoSi₂ is indexed in Fm-3m, with a = 5.308 Å, as DFT relaxed it. It started from the Crystallography Open Database's entry 1008148, which PET-MAD relaxed first."], "structure_relaxed_by_PET_MAD": {"cell_angstrom": [[3.753, 5.308, 0.0], [-11.259, 10.615, 0.0], [0.0, 0.0, 27.052]], "elements": ["Si", "Si", "Si", "Si", "Si", "Si", "Si", "Si", "Si", "Si", "Co", "Co", "Co", "Co", "Co", "Si", "Si", "Si", "Si", "Si", "Si", "Si", "Si", "Si", "Si", "Co", "Co", "Co", "Co", "Co", "Si", "Si", "Si", "Si", "Si", "Si", "Si", "Si", "Si", "Si", "Co", "Co", "Co", "Co", "Co", "Si", "Si", "Si", "Si", "Si", "Si", "Si", "Si", "Si", "Si", "Co", "Co", "Co", "Co", "Co", "Si", "Si", "Si", "Si", "Si", "Si", "Si", "Si", "Si", "Si", "Co", "Co", "Co", "Co", "Co", "Au", "Au", "Au", "Au", "Au", "Au", "Au", "Au", "Au", "Au", "Au", "Au", "Au", "Au", "Au", "Au", "Au", "Au", "Au", "Au", "Au", "Au", "Au", "Au", "Au", "Au", "Au", "Au", "Au", "Au", "Au", "Au", "Au", "Au", "Au", "Au", "Au", "Au", "Au", "Au", "Au", "Au", "Au", "Au", "Au", "Au", "Au", "Au"], "positions_angstrom": [[-9.376, 9.302, 5.572], [-1.87, 9.302, 5.572], [-5.623, 9.302, 5.572], [1.883, 3.995, 5.572], [-1.87, 3.995, 5.572], [-5.623, 11.936, 5.571], [-1.87, 6.629, 5.571], [-5.623, 6.629, 5.571], [-9.376, 11.936, 5.571], [1.883, 6.629, 5.571], [-7.499, 10.619, 5.5], [-3.746, 5.311, 5.5], [-3.746, 10.619, 5.5], [-11.252, 10.619, 5.5], [0.007, 5.311, 5.5], [-7.502, 11.932, 7.375], [-3.749, 6.624, 7.375], [-3.749, 11.932, 7.375], [0.004, 1.316, 7.375], [0.004, 6.624, 7.375], [-7.502, 14.611, 7.374], [-3.749, 9.303, 7.374], [-7.502, 9.303, 7.374], [0.004, 3.996, 7.374], [-3.749, 3.996, 7.374], [-5.626, 13.272, 7.408], [-1.873, 7.964, 7.408], [-5.626, 7.964, 7.408], [-9.379, 13.272, 7.408], [-1.873, 2.656, 7.408], [-9.383, 9.288, 9.267], [-1.876, 9.288, 9.267], [-5.63, 9.288, 9.267], [1.877, 3.981, 9.267], [-1.876, 3.981, 9.267], [-5.63, 11.942, 9.267], [-1.876, 6.635, 9.267], [-5.63, 6.635, 9.267], [-9.383, 11.942, 9.267], [1.877, 6.635, 9.267], [-7.506, 10.616, 9.267], [-3.753, 5.308, 9.267], [-3.753, 10.616, 9.267], [0.0, 0.0, 9.267], [0.0, 5.308, 9.267], [-7.517, 11.946, 11.143], [-3.745, 6.581, 11.172], [-3.714, 11.932, 11.171], [0.002, 1.306, 11.164], [-0.016, 6.625, 11.144], [-7.507, 14.599, 11.158], [-3.757, 9.343, 11.185], [-7.469, 9.279, 11.123], [0.003, 4.001, 11.173], [-3.77, 3.984, 11.15], [-5.605, 13.268, 11.174], [-1.923, 7.967, 11.157], [-5.574, 7.958, 11.157], [-9.398, 13.277, 11.156], [-1.88, 2.636, 11.176], [-9.371, 9.349, 12.952], [-1.871, 9.278, 12.946], [-5.584, 9.272, 13.025], [1.858, 4.011, 12.989], [-1.885, 4.021, 12.887], [-5.621, 11.86, 12.866], [-1.911, 6.636, 12.974], [-5.607, 6.644, 12.952], [-9.36, 11.902, 12.966], [1.891, 6.595, 13.013], [-7.457, 10.569, 12.948], [-3.78, 5.258, 13.112], [-3.694, 10.656, 13.162], [-11.258, 10.596, 13.026], [-0.048, 5.372, 13.046], [0.858, 11.931, 15.242], [-1.717, 10.473, 15.242], [-4.268, 9.11, 15.222], [-3.049, 13.18, 14.826], [-5.453, 11.841, 15.263], [-4.212, 15.792, 15.444], [-6.691, 14.483, 15.171], [-5.4, 18.517, 15.055], [-7.922, 17.328, 15.164], [-10.337, 15.934, 15.433], [-9.094, 19.942, 15.266], [-0.254, 7.891, 14.588], [-1.037, 5.964, 17.411], [0.192, 9.884, 17.319], [-2.286, 8.545, 17.326], [-1.045, 12.524, 17.34], [-3.52, 11.202, 17.333], [-2.269, 15.152, 17.425], [-4.774, 13.809, 17.378], [-7.297, 12.547, 17.371], [-6.074, 16.566, 17.395], [-8.488, 15.178, 17.381], [-7.263, 19.191, 17.38], [-9.794, 17.929, 17.369], [0.856, 11.889, 19.502], [-1.646, 10.562, 19.502], [-4.148, 9.236, 19.502], [-2.897, 13.216, 19.502], [-5.399, 11.889, 19.502], [-4.148, 15.87, 19.502], [-6.65, 14.543, 19.502], [-5.399, 18.524, 19.502], [-7.901, 17.197, 19.502], [-10.403, 15.87, 19.502], [-9.152, 19.851, 19.502], [-0.395, 7.909, 19.502], [-1.02, 5.918, 21.552], [0.231, 9.899, 21.552], [-2.271, 8.572, 21.552], [-1.02, 12.553, 21.552], [-3.522, 11.226, 21.552], [-2.271, 15.207, 21.552], [-4.773, 13.88, 21.552], [-7.275, 12.553, 21.552], [-6.024, 16.534, 21.552], [-8.526, 15.207, 21.552], [-7.275, 19.188, 21.552], [-9.777, 17.861, 21.552]]}, "structure_relaxed_by_DFT": {"cell_angstrom": [[3.753, 5.308, 0.0], [-11.259, 10.615, 0.0], [0.0, 0.0, 27.052]], "elements": ["Si", "Si", "Si", "Si", "Si", "Si", "Si", "Si", "Si", "Si", "Co", "Co", "Co", "Co", "Co", "Si", "Si", "Si", "Si", "Si", "Si", "Si", "Si", "Si", "Si", "Co", "Co", "Co", "Co", "Co", "Si", "Si", "Si", "Si", "Si", "Si", "Si", "Si", "Si", "Si", "Co", "Co", "Co", "Co", "Co", "Si", "Si", "Si", "Si", "Si", "Si", "Si", "Si", "Si", "Si", "Co", "Co", "Co", "Co", "Co", "Si", "Si", "Si", "Si", "Si", "Si", "Si", "Si", "Si", "Si", "Co", "Co", "Co", "Co", "Co", "Au", "Au", "Au", "Au", "Au", "Au", "Au", "Au", "Au", "Au", "Au", "Au", "Au", "Au", "Au", "Au", "Au", "Au", "Au", "Au", "Au", "Au", "Au", "Au", "Au", "Au", "Au", "Au", "Au", "Au", "Au", "Au", "Au", "Au", "Au", "Au", "Au", "Au", "Au", "Au", "Au", "Au", "Au", "Au", "Au", "Au", "Au", "Au"], "positions_angstrom": [[-9.376, 9.302, 5.572], [-1.87, 9.302, 5.572], [-5.623, 9.302, 5.572], [1.883, 3.995, 5.572], [-1.87, 3.995, 5.572], [-5.623, 11.936, 5.571], [-1.87, 6.629, 5.571], [-5.623, 6.629, 5.571], [-9.376, 11.936, 5.571], [1.883, 6.629, 5.571], [-7.499, 10.619, 5.5], [-3.746, 5.311, 5.5], [-3.746, 10.619, 5.5], [-11.252, 10.619, 5.5], [0.007, 5.311, 5.5], [-7.502, 11.932, 7.375], [-3.749, 6.624, 7.375], [-3.749, 11.932, 7.375], [0.004, 1.316, 7.375], [0.004, 6.624, 7.375], [-7.502, 14.611, 7.374], [-3.749, 9.303, 7.374], [-7.502, 9.303, 7.374], [0.004, 3.996, 7.374], [-3.749, 3.996, 7.374], [-5.626, 13.272, 7.408], [-1.873, 7.964, 7.408], [-5.626, 7.964, 7.408], [-9.379, 13.272, 7.408], [-1.873, 2.656, 7.408], [-9.383, 9.288, 9.267], [-1.876, 9.288, 9.267], [-5.63, 9.288, 9.267], [1.877, 3.981, 9.267], [-1.876, 3.981, 9.267], [-5.63, 11.942, 9.267], [-1.876, 6.635, 9.267], [-5.63, 6.635, 9.267], [-9.383, 11.942, 9.267], [1.877, 6.635, 9.267], [-7.506, 10.616, 9.267], [-3.753, 5.308, 9.267], [-3.753, 10.616, 9.267], [0.0, 0.0, 9.267], [0.0, 5.308, 9.267], [-7.514, 11.946, 11.123], [-3.748, 6.591, 11.16], [-3.712, 11.927, 11.157], [0.001, 1.31, 11.138], [-0.007, 6.636, 11.116], [-7.505, 14.6, 11.136], [-3.75, 9.339, 11.17], [-7.476, 9.274, 11.104], [0.009, 4.004, 11.152], [-3.772, 3.992, 11.141], [-5.607, 13.266, 11.168], [-1.915, 7.962, 11.155], [-5.578, 7.964, 11.16], [-9.394, 13.276, 11.156], [-1.875, 2.646, 11.173], [-9.368, 9.355, 12.931], [-1.851, 9.268, 12.939], [-5.599, 9.278, 13.01], [1.865, 4.021, 12.978], [-1.875, 4.05, 12.854], [-5.62, 11.854, 12.848], [-1.897, 6.639, 12.964], [-5.624, 6.655, 12.953], [-9.362, 11.893, 12.952], [1.898, 6.594, 12.994], [-7.461, 10.575, 12.925], [-3.785, 5.28, 13.09], [-3.686, 10.648, 13.12], [-11.25, 10.599, 12.99], [-0.033, 5.375, 13.001], [0.828, 11.922, 15.204], [-1.717, 10.435, 15.201], [-4.254, 9.117, 15.156], [-3.003, 13.193, 14.869], [-5.415, 11.874, 15.225], [-4.176, 15.824, 15.393], [-6.68, 14.501, 15.132], [-5.394, 18.514, 15.01], [-7.957, 17.344, 15.096], [-10.377, 15.895, 15.381], [-9.169, 19.91, 15.232], [-0.312, 7.846, 14.664], [-1.055, 5.962, 17.316], [0.177, 9.875, 17.252], [-2.301, 8.535, 17.251], [-1.066, 12.519, 17.25], [-3.532, 11.207, 17.25], [-2.264, 15.147, 17.328], [-4.786, 13.825, 17.29], [-7.31, 12.556, 17.283], [-6.098, 16.578, 17.275], [-8.496, 15.175, 17.287], [-7.276, 19.187, 17.29], [-9.812, 17.92, 17.275], [0.842, 11.887, 19.353], [-1.66, 10.56, 19.353], [-4.162, 9.233, 19.353], [-2.911, 13.214, 19.353], [-5.413, 11.887, 19.353], [-4.162, 15.868, 19.353], [-6.664, 14.541, 19.353], [-5.413, 18.522, 19.353], [-7.915, 17.195, 19.353], [-10.417, 15.868, 19.353], [-9.166, 19.849, 19.353], [-0.408, 7.906, 19.353], [-1.034, 5.916, 21.403], [0.217, 9.897, 21.403], [-2.285, 8.57, 21.403], [-1.034, 12.551, 21.403], [-3.536, 11.224, 21.403], [-2.285, 15.204, 21.403], [-4.787, 13.878, 21.403], [-7.289, 12.551, 21.403], [-6.038, 16.532, 21.403], [-8.54, 15.204, 21.403], [-7.289, 19.185, 21.403], [-9.791, 17.858, 21.403]]}, "run_times": ["search of a film's placings with PET-MAD (123 atoms): 97 s on 16 vCPUs (AMD EPYC).", "r²SCAN+rVV10 relaxation of a slab, 5 runs (48 to 123 atoms): 82 to 314 s each on 16 vCPUs (AMD EPYC, Intel Xeon)."]}